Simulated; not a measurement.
{"formula": "Co2MnO6", "space_group": "Cmce", "property": "one free layer's structure and bands, and the energy to peel it off the crystal", "method": {"name": "r²SCAN+U+rVV10 (U = 2.3 eV on Co and 1.7 eV on Mn), with HSE06 for the gap that is marked so", "program": "dft", "known_error": "Layers with moments or a Hubbard U are all but untested against measurement, and in our tests of r²SCAN+rVV10 on others its exfoliation energies lay within the wide scatter of measurements for three crystals and 35% under the one measurement for a fourth, the gaps of 11 monolayers were on average a fifth narrower than tunnelling spectra give on a substrate (which itself narrows them), and the ionisation energies of three dichalcogenides were within 0.15 eV of the usual values on a substrate, so that with the narrow gaps their affinities came out 0.4 to 0.6 eV too large, while wide-gap BN's ionisation energy was 1.5 eV too small. Those tests were all without HSE06."}, "notes": ["The layer's gap and levels depend on the Hubbard U, and on the program: in our tests on three such layers, two programs' gaps differed by 0.03 to 0.5 eV.", "The layer's values leave out spin–orbit coupling.", "The free layer keeps the order of spins that it has within the crystal, and no other was tried.", "The shortest contact between the crystal's layers is O–O.", "The layer was relaxed with about 14 Å of vacuum between its images, keeping its symmetry, and wasn't tested for distortions or unstable vibrations. Its cell is converged to about 0.3% by its stress, with any steps made between relaxations in fixed cells.", "The space group and the ground state are the bulk crystal's, as are the sizes of the errors in the later notes, though their warnings about the method hold for the layer too.", "The remaining notes are on the crystal's structure and ground state.", "In our tests on oxides, the gap in r²SCAN with a U missed measured ones by 0.5 eV on average, and was about as often too wide as too narrow.", "r²SCAN+U+rVV10 can choose the wrong magnetic order, or give one to a crystal that really has none."], "caution": "Some of these results are doubtful; see the notes after them.", "values": {"exfoliation_energy_meV_per_Å2": 20.6, "exfoliation_energy_meV_per_atom": 47, "exfoliation_energy_from_a_better_stacking_meV_per_Å2": 22.2, "layer_band_gap_eV": 1.6, "layer_gap_is_direct": false, "layer_least_direct_gap_within_one_spin_eV": 1.83, "layer_valence_top_at": "M", "layer_conduction_bottom_at": "K", "layer_band_gap_hse06_eV": 2.64, "layer_ionisation_energy_eV": 8.66, "layer_electron_affinity_eV": 7.05, "layer_magnetic_order": "ferrimagnetic", "layer_net_moment_μB_per_formula_unit": 3.0, "layer_thickness_between_outermost_nuclei_Å": 1.88, "layer_strain_when_freed_percent": {"least": -0.3, "greatest": 0.1}, "layer_spacing_in_the_crystal_Å": 4.44, "shortest_contact_between_layers_Å": 2.92}, "structure": {"free_layer": {"layer_group_in_its_standard_setting": "p-31m", "cell": {"a": 4.883, "b": 4.883, "gamma": 120.0}, "columns": ["element", "x", "y", "height_Å", "moment_within_its_sphere_μB"], "atoms": [["Co", 0.3333, 0.6667, 0.0, -0.95], ["Co", 0.6667, 0.3333, 0.0, 1.1], ["Mn", 0.0, 0.0, 0.0, 2.63], ["O", 0.0009, 0.3371, -0.939, -0.03], ["O", 0.3365, 0.9992, -0.939, -0.03], ["O", 0.6629, 0.6637, -0.939, -0.03], ["O", 0.0008, 0.6637, 0.939, -0.03], ["O", 0.3362, 0.3371, 0.939, -0.03], ["O", 0.6627, 0.9992, 0.939, -0.03]], "relaxed_in": "r²SCAN+U+rVV10 (U = 2.3 eV on Co and 1.7 eV on Mn)"}, "bulk_crystal": {"cell": {"a": 8.486, "b": 4.877, "c": 8.888}, "sites": [["Co", "8d", 0.3334, 0, 0], ["Mn", "4a", 0, 0, 0], ["O", "8f", 0, 0.1626, 0.3943], ["O", "16g", 0.1683, 0.1682, 0.1053]], "relaxed_in": "r²SCAN+U+rVV10 (U = 2.3 eV on Co and 1.7 eV on Mn)", "starting_structure": "a calculated one from the Materials Project"}}, "ground_state": {"method": "r²SCAN+U+rVV10", "program": "dft", "energy_above_hull_meV_per_atom": 168, "magnetic_order": "ferrimagnetic", "kind_of_order_is_decided_in_this_method": false}, "notes_on_the_results": {"notes": ["Those differ slightly, which adds to the error of any difference between the runs, and can by itself fail a check.", "By an estimate from runs of rigid layers, the crystal would gain 1.5 meV/Å² by sliding its layers to another stacking.", "Where the edges lie is less sure than the gap, since other valleys may come close.", "In HSE06, by the DFT code, at the same positions and without spin–orbit coupling, the layer's gap is 2.64 eV. That is from a start with the d or f orbitals filled another way. From the usual start a spin shrank or turned over, and the run ended 3 meV per atom higher, with no atom moved. The crystal's gap in HSE06 is 2.30 eV.", "Its electrons with a Hubbard U keep the orbitals that they fill in the crystal.", "The remaining notes are on the crystal's structure and ground state.", "The magnetic order is undecided, since the lowest states are too close to rank with confidence.", "The gap depends on the order: in r²SCAN+U+rVV10 and on the same k-points, another state, with opposed spins and no net moment, has a gap that is 0.06 eV wider."]}, "run_times": {"this_property": ["r²SCAN+U+rVV10 single point, 3 runs (spin-polarised): from 27 s to 29 s (both of those: 9 atoms, 25 k-points, cell with vacuum) on 4 vCPUs (AMD EPYC), summing to 85 s.", "r²SCAN+U+rVV10 single point, 16 runs (18 atoms, 75 k-points, spin-polarised): 11 to 52 s each on 16 vCPUs, summing to 5.7 min.", "r²SCAN+U+rVV10 relaxation in a fixed cell, 4 runs (9 atoms, 25 k-points, spin-polarised, cell with vacuum): from 11 s (3 steps) to 16 s (4 steps) on 16 vCPUs (AMD EPYC), summing to 53 s.", "r²SCAN+U+rVV10 single point with band energies, 3 runs (9 atoms, 25 k-points, spin-polarised, cell with vacuum): from 19 s (bands at 61 k-points) to 26 s (bands at 62 k-points) on 16 vCPUs (AMD EPYC), summing to 70 s.", "HSE06 single point with band energies, 2 runs (spin-polarised): 8.7 min (9 atoms, 30 k-points, bands at 6 k-points) and 10 min (18 atoms, 75 k-points, bands at 4 k-points) on 16 vCPUs.", "PBEsol+U single point, 4 runs (spin-polarised): from 7 s (9 atoms, 9 k-points, cell with vacuum) to 13 s (18 atoms, 18 k-points) on 4 vCPUs (AMD EPYC), summing to 38 s.", "PBEsol+U search for the lowest filling of the orbitals, 2 runs (spin-polarised, light settings): 38 s (9 atoms, 9 k-points, cell with vacuum) and 2.1 min (18 atoms, 18 k-points) on 4 vCPUs (AMD EPYC).", "HSE06 single point with band energies, 2 runs (spin-polarised): 50 s (9 atoms, 30 k-points, bands at 6 k-points) and 74 s (18 atoms, 75 k-points, bands at 4 k-points) on 16 vCPUs (AMD EPYC).", "Together these used 8.0 vCPU-hours."]}}